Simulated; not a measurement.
{"formula": "C15H20N4", "space_group": "C2/m", "property": "orbital make-up of the electronic states", "method": {"name": "r²SCAN+rVV10, with Löwdin's projections of the states", "program": "our DFT code", "known_error": "In our tests on 61 crystals, our DFT code and VASP agreed within 0.05 eV on a centre and 1 point on a share nine times in ten, but another choice of orbitals often changes a share by 10 to 60% of itself, and typically moves a centre by 0.1 eV, or by 0.3 for an early metal's d and 0.7 for a metal's p."}, "notes": ["Our DFT code projects the states on free atoms' orbitals, made orthogonal by Löwdin's method, and our own script averages over energy, so counts and shares are approximate.", "A shell's centre is the mean energy of the middle 80% of its filled states, over all its element's atoms, and its marks are the means around their 10% and 90% points. Its count includes its share of the bonds, so a formally empty shell has one too.", "Energies are from the valence-band top, and states are counted down to −12 eV. A shell may have gaps between its marks, so its centre is a mean and needn't be a level. Weight in a distant band can pull a mark far out, and the centre too.", "The shares of the highest filled and the lowest empty state are means over any states that are degenerate with them. Those within 0.3 eV can differ, since a flatter band nearby can outweigh that state.", "The rest of the states lies in shells that aren't named, such as most elements' outer s, or in no orbital, as between the atoms.", "The remaining notes are on the crystal's structure and ground state.", "In a crystal of molecules, the gap in r²SCAN+rVV10 was typically 35 to 45% narrower than by G₀W₀ in our tests."], "caution": "Some of these results are doubtful; see the notes after them.", "values": {"filled_shells": {"C 2p": {"electrons_per_atom": 2.9, "centre_eV": -5.4, "lower_mark_eV": -9.8, "upper_mark_eV": -2.6}, "H 1s": {"electrons_per_atom": 0.7, "centre_eV": -5.84, "lower_mark_eV": -10.5, "upper_mark_eV": -2.7}, "N 2p": {"electrons_per_atom": 3.2, "centre_eV": -4.64, "lower_mark_eV": -9.8, "upper_mark_eV": -0.5}}, "shares_within_0.3_eV_of_the_valence_band_top_percent": {"N 2p": 52, "C 2p": 31, "H 1s": 4, "the rest": 12}, "shares_within_0.3_eV_of_the_conduction_band_bottom_percent": {"N 2p": 84, "C 2p": 7, "H 1s": 3, "the rest": 7}, "shares_of_the_highest_filled_state_percent": {"N 2p": 52, "C 2p": 32, "H 1s": 4, "the rest": 13}, "shares_of_the_lowest_empty_state_percent": {"N 2p": 82, "C 2p": 7, "H 1s": 4, "the rest": 8}}, "structure": {"cell": {"a": 8.243, "b": 10.042, "c": 14.006, "beta": 97.66}, "sites": [["C", "4i", 0.081, 0, 0.1928], ["C", "8j", 0.0044, 0.1127, 0.2463], ["C", "8j", 0.0592, 0.0774, 0.3533], ["C", "8j", 0.1265, 0.4235, 0.6489], ["C", "8j", 0.18, 0.0774, 0.7701], ["C", "8j", 0.2165, 0.3758, 0.136], ["C", "8j", 0.2231, 0.0765, 0.9572], ["C", "8j", 0.2288, 0.1246, 0.4008], ["H", "4i", 0.0428, 0, 0.1158], ["H", "4i", 0.2137, 0, 0.2029], ["H", "8j", 0.0298, 0.1164, 0.6025], ["H", "8j", 0.0134, 0.3854, 0.6085], ["H", "8j", 0.0304, 0.2148, 0.2269], ["H", "8j", 0.1032, 0.1203, 0.9619], ["H", "8j", 0.1347, 0.3817, 0.7213], ["H", "8j", 0.1932, 0.3859, 0.9817], ["H", "8j", 0.2004, 0.268, 0.1354], ["H", "8j", 0.2398, 0.1164, 0.7108], ["H", "8j", 0.2314, 0.2321, 0.4115], ["N", "8j", 0.0533, 0.4378, 0.137], ["N", "8j", 0.2516, 0.0621, 0.4977]], "relaxed_in": "r²SCAN+rVV10", "starting_structure": "a measured one from the Crystallography Open Database"}, "ground_state": {"method": "r²SCAN+rVV10", "program": "our DFT code", "energy_above_hull_meV_per_atom": 217, "magnetic_order": "none"}, "notes_on_the_results": {"notes": ["What a shell has below the lowest energy that is counted, as in the 2s bands of N, O and F, is left out, so its count can be short. That limit may run through a band here, so the marks and centres of H 1s may depend on it."]}, "run_times": {"this_property": ["Our DFT code, r²SCAN+rVV10 single point with density of states (78 atoms, 48 k-points, 324-point k-mesh for the density of states): 70 s on 16 vCPUs (AMD EPYC)."]}}